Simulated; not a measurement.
{"formula": "Ag2ZnSiO4", "space_group": "I-4", "property": "Seebeck coefficient against doping and temperature", "of": {"carriers": "electrons"}, "method": {"name": "Boltzmann equation at a constant relaxation time, on r²SCAN's bands with spin–orbit coupling", "program": "The DFT code and BoltzTraP2 26.3.1", "known_error": "In our tests on 18 doped crystals with gaps under 1 eV in r²SCAN, it missed 76 measured coefficients by 24 μV/K in the median, and nine in ten by under 100."}, "notes": ["BoltzTraP2 interpolated the bands from 231 k-points that symmetry leaves distinct, and misses further points near the edges by about 1 meV.", "Each mass is that of one parabolic band with as many electrons and the same conductivity or Seebeck coefficient. Those are of the electrons alone, and count the undoped crystal's own among them.", "The values without an axis are for grains of all orientations side by side.", "While one sign of carrier conducts, the coefficient depends on how the relaxation time changes with energy, and not on its length. The second set of values has scattering in proportion to the density of states, which in doped crystals missed measurements by more, nearly always falling short, and sometimes had the wrong sign.", "The highest power factor is sought among the dopings of 10¹⁷ to 10²¹ per cm³ that give the coefficient the carriers' own sign, and leave the Fermi level within 0.5 eV of the gap.", "Doping only moves the Fermi level in the static crystal's bands, which is crude at 10²¹ per cm³. Phonon drag and polarons are left out, and whether the crystal can be so doped or so heated isn't calculated.", "The remaining notes are on the crystal's structure and ground state.", "r²SCAN puts Cu's and Ag's filled d levels too high, so such a compound's gap is typically 0.8 to 1.5 eV too narrow, and can close."], "caution": "Some of these results are doubtful; see the notes after them.", "values": {"net_doping_per_cm3": [1e+18, 1e+19, 1e+20, 1e+21], "seebeck_coefficient_microvolt_per_K": {"300 K": [-352, -167, -48, null], "600 K": [-442, -250, -92, null], "900 K": [-405, -300, -129, null]}, "seebeck_coefficient_with_scattering_by_density_of_states_microvolt_per_K": {"300 K": [-302, -126, -27, null], "600 K": [-392, -202, -57, null], "900 K": [-388, -249, -86, null]}, "seebeck_coefficient_by_axis_microvolt_per_K": {"a": {"300 K": [-352, -167, -48, null], "600 K": [-442, -250, -92, null], "900 K": [-396, -300, -129, null]}, "c": {"300 K": [-352, -167, -48, null], "600 K": [-442, -249, -92, null], "900 K": [-425, -300, -129, null]}}, "conductivity_over_relaxation_time_1e18_per_ohm_m_s": {"300 K": [0.083, 0.81, 7.4, null], "600 K": [0.079, 0.78, 7.3, null], "900 K": [0.15, 0.77, 7.1, null]}, "conductivity_over_relaxation_time_by_axis_1e18_per_ohm_m_s": {"a": {"300 K": [0.085, 0.84, 7.6, null], "600 K": [0.082, 0.81, 7.5, null], "900 K": [0.16, 0.79, 7.3, null]}, "c": {"300 K": [0.078, 0.77, 6.9, null], "600 K": [0.074, 0.74, 6.8, null], "900 K": [0.14, 0.72, 6.7, null]}}, "undoped_seebeck_coefficient_microvolt_per_K": {"600 K": -583, "900 K": -399}, "undoped_seebeck_coefficient_with_scattering_by_density_of_states_microvolt_per_K": {"600 K": -656, "900 K": -419}, "undoped_seebeck_coefficient_by_axis_microvolt_per_K": {"a": {"600 K": -554, "900 K": -381}, "c": {"600 K": -648, "900 K": -439}}, "undoped_conductivity_over_relaxation_time_1e18_per_ohm_m_s": {"600 K": 0.0039, "900 K": 0.11}, "undoped_conductivity_over_relaxation_time_by_axis_1e18_per_ohm_m_s": {"a": {"600 K": 0.0041, "900 K": 0.11}, "c": {"600 K": 0.0035, "900 K": 0.097}}, "undoped_carriers_of_each_sign_per_cm3": {"600 K": 4.5e+16, "900 K": 1.3e+18}, "fermi_level_above_the_conduction_band_bottom_eV": {"300 K": [-0.04, 0.04, 0.22, null], "600 K": [-0.14, -0.01, 0.21, null], "900 K": [-0.2, -0.07, 0.19, null]}, "conductivity_mass_in_electron_masses": {"300 K": [0.34, 0.35, 0.38, null], "600 K": [0.36, 0.36, 0.39, null], "900 K": [0.37, 0.37, 0.4, null]}, "seebeck_mass_in_electron_masses": {"300 K": [0.33, 0.33, 0.35, null], "600 K": [0.34, 0.34, 0.35, null], "900 K": [0.34, 0.35, 0.36, null]}, "highest_power_factor_over_relaxation_time_1e10_W_per_m_K2_s": {"300 K": 2.4, "600 K": 6.5, "900 K": 12}, "doping_at_that_power_factor_per_cm3": {"300 K": 2e+19, "600 K": 5e+19, "900 K": 1e+20}, "seebeck_coefficient_at_that_power_factor_microvolt_per_K": {"300 K": -131, "600 K": -131, "900 K": -132}, "gap_of_these_bands_eV": 0.85}, "structure": {"cell": {"a": 4.996, "c": 8.272}, "sites": [["Ag", "2a", 0, 0, 0], ["Ag", "2c", 0, 0.5, 0.25], ["Zn", "2b", 0, 0, 0.5], ["Si", "2d", 0, 0.5, 0.75], ["O", "8g", 0.1519, 0.2773, 0.6376]], "relaxed_in": "r²SCAN", "starting_structure": "a calculated one from the Alexandria database"}, "ground_state": {"method": "r²SCAN", "program": "dft", "energy_above_hull_meV_per_atom": 14, "magnetic_order": "none"}, "notes_on_the_results": {"notes": ["The undoped crystal's own electrons and holes change the coefficient by 10 μV/K or more up to 10¹⁸ per cm³ at 900 K, and the second set's often at heavier doping and lower temperature too. Those values hang on the gap, and on giving electrons and holes the same relaxation time. r²SCAN usually makes a gap too narrow. HSE06 gives these bands a gap of 2.06 eV.", "The bands have a gap of 0.85 eV, against a gap of 0.89 eV without spin–orbit coupling.", "Within 0.3 eV of their bottom, the conduction bands have minima at Γ (one valley).", "The undoped values hang on the gap, and the coefficient above all on the assumption that electrons and holes have the same relaxation time. At 600 K they hold only for a perfect crystal, since a real one's defects can outnumber so few carriers. At 600 K the coefficient can be tens of μV/K off, since the sums count no state over 18 kT from the Fermi level. At 300 K the gap is too wide for the sums to give them.", "A null Seebeck coefficient at one doping is where the Fermi level would lie over 0.5 eV beyond the gap, which wasn't calculated."]}, "run_times": {"this_property": ["r²SCAN+SOC single point with band energies, 3 runs (8 atoms, 6×6×6 k-mesh): from 13 s (bands at 24 k-points) to 23 s (bands at 180 k-points) on 16 vCPUs (AMD EPYC), summing to 50 s.", "BoltzTraP2, band interpolation and Boltzmann transport (8 atoms, 12 bands, 231 irreducible k-points): 10 s on 4 vCPUs (AMD EPYC).", "BoltzTraP2, band interpolation and search for valleys (8 atoms, 12 bands, 231 irreducible k-points): 4 s on 4 vCPUs (AMD EPYC).", "Together these used 14 vCPU-minutes."]}}